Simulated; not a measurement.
{"formula": "ScRuPdGa", "space_group": "F-43m", "property": "optical response and colour of a metal", "method": {"name": "r²SCAN", "program": "dft", "known_error": "In our tests on 21 metals, its reflectance near 633 nm missed the measured one by 4 percentage points in the median, but by 19 to 28 in copper, TiN and AuAl₂, and in an earlier test by 38 in VN."}, "notes": ["The spectrum is that of independent particles, without local fields or spin–orbit coupling. The free electrons' damping isn't calculated, but taken as 0.1 eV. The transitions between bands are smeared by 0.1 eV, and their lifetimes, which would smooth peaks and dips, are left out.", "A reflectance is a flat surface's at normal incidence, and the colour is that of its mirror reflection in daylight. They and ε are means over polarisations. The film is free-standing and has that mean ε, and the sunlight is AM1.5G. The sphere is far smaller than the wavelength, and a value for a range is a mean over photon energy. The dip is the lowest clear local minimum from 390 to 750 nm, and its place is only rough.", "The lowest plasmon is taken as the first energy at which ε₁ rises through zero with an ε₂ under 2, or under 5 if that zero is sharp. The strongest peak of energy loss can lie far higher. Over 8 eV ε₁ often grazes zero, so the plasmon can be many eV wide, and another zero could have counted. Its energy hasn't been tested against measurement."], "values": {"unscreened_plasma_energy_of_free_electrons_eV": 2.92, "lowest_plasmon_eV": 14.08, "interband_onset_eV": null, "reflectance_percent": {"450 nm": 46, "550 nm": 42, "633 nm": 49, "650 nm": 49}, "permittivity_at_633_nm": {"ε1": 1.3, "ε2": 16}, "dip_in_reflectance": {"wavelength_nm": 560, "reflectance_percent": 42}, "interband_ε2": {"0.5 eV": 55, "0.75 eV": 56, "1 eV": 45, "1.25 eV": 33, "1.5 eV": 22, "2 eV": 15, "3 eV": 14, "5 eV": 12}, "colour_CIELAB": {"L*": 72, "a*": 3, "b*": -2, "C*": 4}, "sunlight_absorbed_by_an_opaque_piece_percent": 46, "daylight_through_a_10_nm_film_percent": 30, "absorption_of_a_small_sphere_in_water_um2_per_um3": {"400 to 700 nm": 14, "700 to 1350 nm": 5.6}, "mean_interband_ε2_from_800_to_2500_nm": 42}, "structure": {"cell": {"a": 6.231}, "sites": [["Sc", "4a", 0, 0, 0], ["Ru", "4c", 0.25, 0.25, 0.25], ["Pd", "4d", 0.75, 0.75, 0.75], ["Ga", "4b", 0.5, 0.5, 0.5]], "relaxed_in": "r²SCAN", "starting_structure": "a calculated one from the Open Quantum Materials Database"}, "ground_state": {"method": "r²SCAN", "program": "dft", "energy_above_hull_meV_per_atom": 0, "magnetic_order": "none"}, "notes_on_the_results": {"notes": ["The mean ε₁ first rises through zero at 0.33 eV, but with an ε₂ of 71 that is too damped to count as a plasmon. The lowest zero that is sharp, or has little loss, is the plasmon at 14.08 eV.", "Up to 8 eV, the mean ε₂ of the transitions between bands has local peaks of 58 at 0.6 eV, 16 at 4.6 eV and 6.6 at 7.2 eV. It is already over 1 at 0.3 eV, the lowest energy that is looked at, so no onset is given. A clear window, in which it stays under 1 just above the plasmon, is looked for only where the plasmon lies under 5 eV.", "Between 0.5 and 5 eV, a small sphere of it in water absorbs with its most prominent peak at 3.56 eV, where its cross-section for each volume is 29 μm² per μm³ and ε is 0.78 + 11i. By 5 eV that cross-section has risen further, to 45. The sphere's plasmon needs ε₁ near −3.5 and a small ε₂."]}, "run_times": {"this_property": ["r²SCAN single point with independent-particle optics (4 atoms, 1,024 k-points, 35 empty bands): 2.0 min on 4 vCPUs (AMD EPYC)."]}}